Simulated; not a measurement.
{"property": "capture of carriers at a defect's level", "host": "β-Si₃N₄", "formula": "Si3N4", "space_group": "P6_3/m", "defect": "a vacancy of N next to a vacancy of Si", "symbol": "v_N–v_Si", "level": "(0/-1)", "lies_on": "site 2 of N's 2 kinds (3 Si at a mean 1.74 Å in the crystal)", "method": "Every value is calculated by DFT, and not measured, in our plane-wave PAW DFT code. Each is under its method's name: the screened hybrid HSE06; DD-r²SCAN, which is r²SCAN with a share of 1/ε∞ = 0.248 of unscreened exact exchange; the middle-range hybrid HISS; or plain r²SCAN, whose gap is too narrow. The cell has 168 sites, on r²SCAN's lattice, with one mean-value k-point and smooth cutoffs centred on 480 eV (HSE06 and HISS) and 510 eV (DD-r²SCAN and r²SCAN). Each charge's start came from a search of many sites, shapes and spins in r²SCAN and HSE06, on an earlier build. HSE06 relaxed those starts. To find two states that a downhill path joins, one charge's structure is then given the other charge and relaxed. Each method relaxed both states at those spins, and followed each along the line through the minima, with closed shells kept unpolarised. Lower electronic states were searched for at both minima's structures, and not at the other points. The points take a looser SCF tolerance than the default, which moved a test's energy by under 0.2 meV. Where the carrier leaves its orbital on the defect, the difference of the two curves is extended as a straight line. Levels have Kumagai and Oba's correction (Phys. Rev. B 89, 195205), and count from that method's own band edges. The ions beyond the cell are added, as a second vibration that a point charge displaces, to the relaxation energies, Huang–Rhys factors, light, barriers and cross-sections. Cross-sections follow Alkauskas, Yan and Van de Walle (Phys. Rev. B 90, 075202), on each method's anharmonic curves. All take HSE06's electron–phonon coupling with the bands within 26 meV of the edge, uncorrected for the cell's charge, and a point charge's Sommerfeld factor at HSE06's harmonic mean mass. That analysis is by our own code. There is no spin–orbit coupling, dispersion term, vibrational entropy or narrowing of the gap by vibrations.", "lab_check": {"result": "This kind missed most of the marks that were set before it was compared with measurements. Only its levels passed. The figures are HSE06's, mostly for Si, Ge and GaN, and no gate oxide or silicon nitride was checked.", "levels": "Passed in HSE06 and DD-r²SCAN, and missed in the other two. 55 of 57 were found, and missed by 0.13 eV on average (10% of the gap), and by up to 0.67. DD-r²SCAN's missed by 0.13, HISS's by 0.18 and r²SCAN's by 0.28. Differences within a host missed by 0.14 eV, which is 90% of their mean size, though those over 0.2 eV had the right sign in 93% of pairs. The only three in oxides (Ga₂O₃ and ZnO) were all about 0.4 eV too shallow (34 to 71% of their depth). HSE06's gaps of GaN and AlN are 8% too narrow, and the other hybrids' 5 to 16% too wide. Oxides' gaps may be further off.", "relaxation_energies": "Missed. 20 were too large by 0.17 eV on average (53% of the measured mean), as an offset and not a factor, and the other hybrids' were larger still. In GaN about 0.07 eV of that comes from how the measured ones are defined. Changes within a host were good to 28%, and those over 0.1 eV had the right sign in 96% of pairs. Ten phonon energies were 37% too low, largely as they leave out the ions beyond the cell.", "light": "Missed. All 16 energies were too low, by 0.45 eV on average (17%; DD-r²SCAN's missed by 12% and HISS's by 11%) and by up to 1.3 in ZnO, though changes over 0.2 eV within a host all had the right sign. Ten widths in GaN were within 11% on average, but their order was unreliable.", "cross_sections": "Missed badly. 30 of 44 got a value. The 16 that release under three times their relaxation energy were off by a median factor of 10, and by up to 10⁵. The other 14 were off by a median factor of about 6,000, and by up to 10¹⁰ or more, nearly all too low, as were all 7 at attractive centres.", "barriers": "Missed. The cross-sections' own had a value for only 11, which missed by 0.02 eV on average, or as much as their size. Of the 16 classical barriers on the curves, 8 were under 0.1 eV, and the rest were 0.12 to 2.3 eV. So a high barrier or a small cross-section here doesn't show that the real capture is slow."}, "known_error": "A random sample, of 69 levels of 25 defects, was repeated in HSE06 in a cell about twice as large, at one k-point. In gaps over 2 eV the levels moved by 0.3% of the gap on average, the relaxation energies by 1.5% of their mean and the barriers by 5% of theirs. In narrower gaps those were 1.3%, 7% and 27%, the last mostly in a few cases. Cross-sections typically moved under twofold, but at worst by over 10⁵ (in Ge). By the later, fuller set of those repeats, about one in nine distances between the minima, and one in seven Huang–Rhys factors, moved by 10% or more. Searching 26 crossings in all coordinates changed their barriers by about 20% of their mean, and lowered 5 by over 0.1 eV. In a small cell, VASP's HSE06 repeated 172 sums of the two relaxation energies to 0.3% of their mean in the wider gaps, and to 0.5% in the narrower. In one more it ended in another electronic state, and was 55% higher. A barrier that rests on an extended curve is rough. Searching 61 defects again, with three times the random moves, found a lower state at 7 of their 183 stable charges (4%).", "definitions": "Q is the mass-weighted distance along the straight line from the higher charge's minimum (x = 0) to the lower's (x = 1). A charge's relaxation energy is its energy at the other's structure above its own minimum. Its phonon energy is from the cell's curvature along Q about that minimum, and its Huang–Rhys factor counts the phonons in its relaxation. A barrier on the curves is the least classical energy at which the two states meet, with the carrier at its band's edge. Tunnelling or a crossing off the line can make a real activation energy far lower, and a repulsive centre's field adds to it. Marcus's is (released − λ)²/4λ, for the mean relaxation energy λ, where the two are within twofold. A capture is inverted if it releases more than the final charge's relaxation energy. Light's energies are vertical ones, between the level and that band's edge. They're given where they lie in the gap and both charges keep the carrier on the defect, and don't show that it glows. A width is at half height, for a Gaussian. It takes one vibration along the line for all those in the cell, and so is narrower than they would give wherever soft and stiff ones both take part. A cross-section is for direct capture by many phonons alone, into one final structure, and is the coefficient over √(3kT/m), with the density-of-states mass. It leaves out capture through excited or hydrogen-like states, other vibrations, Auger capture and light, so a real one can be far larger. The carrier is taken to be in its band, though many oxides trap holes by themselves. A host's atom between the sites, with an empty site beside it, has sometimes just swung aside by about 1 Å, with its bonds whole. A small v is a vacancy.", "notes_with_values_in_HSE06_unless_they_name_another_method": ["Some of these results are doubtful; see the notes after them."], "band_gap_eV": {"HSE06": 5.77, "DD-r²SCAN": 6.95, "HISS": 6.62, "r²SCAN": 4.99}, "level_above_valence_band_eV": {"HSE06": 1.2, "DD-r²SCAN": 1.82, "HISS": 1.74, "r²SCAN": 0.65}, "distance_between_the_minima_u½Å": {"HSE06": 0.96, "DD-r²SCAN": 0.96, "HISS": 0.97, "r²SCAN": 0.87}, "longest_move_of_an_atom_Å": {"HSE06": 0.1, "DD-r²SCAN": 0.1, "HISS": 0.1, "r²SCAN": 0.09}, "part_of_each_relaxation_energy_from_ions_beyond_the_cell_eV": 0.21, "states": [{"charge": 0, "net_spin_μB": 1, "structure_in_HSE06": "One N lies between the sites, with 1 N at 1.49 Å and 2 Si at 1.73 to 1.76 Å. A 4-fold site of Si is empty, 2.75 Å from the N. A 3-fold site of N is empty, 1.05 Å from the N. A 3-fold site of N is empty, 3.79 Å from the N. Of the host's other atoms, these have drawn together: Si–N from 3.11 to 1.80 Å. Of the host's other atoms, these have drawn apart: N–Si from 1.73 to 2.59 Å.", "relaxation_is_a_rough_one_from_an_extended_curve_in": "r²SCAN", "relaxation_energy_eV": {"HSE06": 0.79, "DD-r²SCAN": 0.9, "HISS": 0.95, "r²SCAN": 0.61}, "phonon_energy_meV": {"HSE06": 74, "DD-r²SCAN": 78, "HISS": 79, "r²SCAN": 68}, "Huang_Rhys_factor": {"HSE06": 9.5, "DD-r²SCAN": 10.0, "HISS": 11.0, "r²SCAN": 7.5}}, {"charge": -1, "net_spin_μB": 0, "structure_in_HSE06": "One N lies between the sites, with 1 N at 1.50 Å and 2 Si at 1.73 to 1.77 Å. A 4-fold site of Si is empty, 2.75 Å from the N. A 3-fold site of N is empty, 1.05 Å from the N. A 3-fold site of N is empty, 3.78 Å from the N. Of the host's other atoms, these have drawn together: Si–N from 3.11 to 1.79 Å. Of the host's other atoms, these have drawn apart: N–Si from 1.73 to 2.60 Å.", "relaxation_energy_eV": {"HSE06": 0.9, "DD-r²SCAN": 0.96, "HISS": 0.99, "r²SCAN": 0.78}, "phonon_energy_meV": {"HSE06": 83, "DD-r²SCAN": 86, "HISS": 87, "r²SCAN": 82}, "Huang_Rhys_factor": {"HSE06": 10.0, "DD-r²SCAN": 10.0, "HISS": 11.0, "r²SCAN": 8.5}}], "electron_capture": {"reaction": "v_N–v_Si(0) + e⁻ → v_N–v_Si(-1)", "centre": "neutral", "energy_released_eV": {"HSE06": 4.57, "DD-r²SCAN": 5.13, "HISS": 4.89, "r²SCAN": 4.34}, "barrier_on_the_curves_eV": {"HSE06": "over 2.5", "DD-r²SCAN": "over 2.5", "HISS": "over 2.5", "r²SCAN": "over 2.5"}, "Marcus's_barrier_eV": {"HSE06": "over 2.5", "DD-r²SCAN": "over 2.5", "HISS": "over 2.5", "r²SCAN": "over 2.5"}, "emitted_light_eV": {"HSE06": 3.67, "DD-r²SCAN": 4.18, "HISS": 3.9, "r²SCAN": 3.57}, "its_width_at_0_K_eV": {"HSE06": 0.67, "DD-r²SCAN": 0.7, "HISS": 0.71, "r²SCAN": 0.65}, "absorbed_light_that_frees_the_carrier_eV": {"HSE06": 5.36, "DD-r²SCAN": 6.03, "HISS": 5.84}, "doubts_on_the_cross_section": "In HSE06 the capture releases over three times its relaxation energy, where one vibration gives far too little, and other routes usually take over. The coupling along the line is very weak, as it is where symmetry forbids it, so other vibrations, or a band just past the edge, may carry the capture.", "direct_multiphonon_cross_section_at_300_K_cm²": {"HSE06": "under 1e-24", "DD-r²SCAN": "under 1e-24", "HISS": "under 1e-24", "r²SCAN": "under 1e-24"}, "in_HSE06": {"coupling_eV_per_u½Å": 0.0037, "coupling_taken_at": "v_N–v_Si(-1)", "Sommerfeld_factor_at_300_K": 1.0}}, "hole_capture": {"reaction": "v_N–v_Si(-1) + h⁺ → v_N–v_Si(0)", "centre": "attractive", "energy_released_eV": {"HSE06": 1.2, "DD-r²SCAN": 1.82, "HISS": 1.74, "r²SCAN": 0.65}, "barrier_rests_on_an_extended_curve_in": "HSE06, DD-r²SCAN and r²SCAN", "barrier_on_the_curves_eV": {"HSE06": 0.07, "r²SCAN": 0.0}, "Marcus's_barrier_eV": {"HSE06": 0.04, "DD-r²SCAN": 0.21, "HISS": 0.15, "r²SCAN": 0.0}, "emitted_light_eV": {"HSE06": 0.41, "DD-r²SCAN": 0.92, "HISS": 0.78}, "its_width_at_0_K_eV": {"DD-r²SCAN": 0.65}, "absorbed_light_that_frees_the_carrier_eV": {"HSE06": 2.1, "DD-r²SCAN": 2.77, "HISS": 2.73, "r²SCAN": 1.42}, "doubts_on_the_cross_section": "A value over 4.2e-14 cm² passes what s-wave scattering allows at 300 K, so it only shows that the capture is very fast.", "direct_multiphonon_cross_section_at_300_K_cm²": {"HSE06": 3e-13, "DD-r²SCAN": 1.9e-14, "HISS": 5.6e-14, "r²SCAN": 7e-13}, "its_range_among_the_hybrids_in_decades": 1.2, "in_HSE06": {"coupling_eV_per_u½Å": 0.14, "coupling_taken_at": "v_N–v_Si(0)", "Sommerfeld_factor_at_300_K": 21.0, "coefficient_at_300_K_cm³_per_s": 3.5e-06, "cross_section_cm²": {"150 K": 5.8e-13, "450 K": 2.2e-13}, "its_activation_energy_near_300_K_eV": -0.02}}, "agreement_between_methods": {"the_level_lies": {"in the gap's lower half": "HSE06, DD-r²SCAN, HISS and r²SCAN"}, "the_lower_barrier_on_the_curves_is": {"the hole's": "HSE06, DD-r²SCAN, HISS and r²SCAN"}, "the_electron's_capture_is": {"inverted": "HSE06, DD-r²SCAN, HISS and r²SCAN"}, "the_hole's_capture_is": {"inverted": "HSE06, DD-r²SCAN, HISS and r²SCAN"}, "range_of_λ_among_the_hybrids_as_percent_of_its_mean": 14}, "atoms_in_HSE06": {"orbital_that_takes_the_carrier": "By Löwdin's projections at x = 0.5 and one k-point, which can make like atoms differ, it has 69% on N4 (mostly p), and 4% on the half of the atoms that is furthest from the defect.", "bonds_and_near_distances_that_change_most_Å_from_0_to_-1": ["N4–Si6 1.722 → 1.629", "Si5–N4 1.713 → 1.626", "Si5–N5 1.734 → 1.769", "Si5–N8 1.740 → 1.774", "Si6–N6 1.725 → 1.758", "Si7–N9 1.744 → 1.776", "N4–N3 3.013 → 3.040"], "columns": "atom | place at x = 0, in Å from the defect's middle | move to x = 1, in Å | moments at x = 0 and 1, in μB | Bader charges likewise", "nearest_atoms": ["N1 | 0.62 1.71 -0.37 | 0.00 0.00 0.01 | 0.00 0.00 | -1.56 -1.55", "N2 | 1.33 3.02 -0.36 | 0.00 0.00 0.00 | 0.00 0.00 | -1.60 -1.61", "Si1 | -2.05 -2.40 1.20 | -0.01 -0.01 -0.01 | 0.00 0.00 | 2.42 2.45", "Si2 | -0.16 -1.08 2.47 | 0.00 0.00 -0.01 | 0.00 0.00 | 2.34 2.30", "Si3 | 1.83 0.48 -0.37 | 0.00 -0.01 -0.01 | 0.00 0.00 | 3.16 3.16", "Si4 | -1.13 1.95 -0.36 | 0.00 -0.01 0.00 | 0.00 0.00 | 3.17 3.17", "N3 | 1.73 -1.32 -0.36 | 0.02 0.00 0.01 | 0.01 0.00 | -2.35 -2.36", "N4 | -0.87 -1.40 -1.88 | -0.01 0.02 0.01 | 0.70 0.00 | -1.68 -2.32", "Si5 | -0.01 -0.95 -3.29 | -0.04 -0.02 0.08 | 0.05 0.00 | 3.19 3.18", "Si6 | -2.21 -2.48 -1.79 | 0.09 0.05 0.00 | 0.05 0.00 | 3.18 3.18", "N5 | 1.57 -1.67 -3.27 | 0.02 0.03 -0.01 | 0.02 0.00 | -2.38 -2.39", "Si7 | -3.33 0.28 -1.80 | 0.04 -0.04 -0.01 | 0.01 0.00 | 3.18 3.17", "N6 | -3.59 -1.43 -1.78 | -0.01 -0.02 0.01 | 0.02 0.00 | -2.38 -2.40", "N7 | -2.56 0.75 -3.27 | -0.03 0.05 -0.01 | 0.03 0.00 | -2.38 -2.40", "N8 | -0.81 -1.47 -4.74 | 0.01 -0.01 0.01 | 0.00 0.00 | -2.40 -2.40", "N9 | -4.93 0.96 -1.80 | 0.01 -0.02 0.00 | 0.00 0.00 | -2.39 -2.38"]}, "curves_in_HSE06": {"columns": "x | Q in u½Å | the cell's energy in eV above its own minimum, of v_N–v_Si(0) | of v_N–v_Si(-1). Brackets mark a point that the curve leaves out, as one charge's electrons are changing their state there or before it, and a dash one that wasn't obtained.", "points": ["-2.19 | -2.10 | 2.583 | 5.952", "-1.58 | -1.51 | 1.387 | 4.081", "-1.01 | -0.97 | 0.590 | 2.605", "-0.48 | -0.46 | 0.137 | 1.470", "0.00 | 0.00 | 0.000 | 0.694", "0.25 | 0.24 | 0.038 | 0.398", "0.50 | 0.48 | 0.150 | 0.180", "0.75 | 0.72 | 0.336 | 0.046", "1.00 | 0.96 | 0.581 | 0.000", "1.44 | 1.38 | (1.043) | 0.149", "1.87 | 1.80 | – | 0.613", "2.31 | 2.21 | – | 1.414", "2.75 | 2.63 | – | 2.616"]}, "host_crystal": {"primitive_cell_Å": ["0.0000 0.0000 -2.9061", "3.8027 -6.5865 0.0000", "-7.6055 0.0000 0.0000"], "supercell_matrix": [[0, 2, 1], [0, 1, -1], [-4, -1, 0]], "nearest_image_Å": 13.2, "means_over_directions_in_r²SCAN": {"optical_permittivity": 4.02, "static_permittivity": 7.75, "mean_longitudinal_optical_phonon_meV": 130}, "masses_of_one_band_and_valley_in_HSE06": {"electron": {"density_of_states": 0.71, "harmonic_mean": 0.47}, "hole": {"density_of_states": 1.0, "harmonic_mean": 0.96}}}, "notes_on_the_results": {"notes_with_values_in_HSE06_unless_they_name_another_method": ["This v_N–v_Si(0) lies 0.13 eV above the lowest that was found at that charge, which lies on site 1 of N's 2 kinds (3 Si at a mean 1.73 Å in the crystal). The level between the two charges' lowest states, which needs a change of site, is at 1.33 eV from the valence band's edge."]}, "run_times": ["HSE06 relaxation and search for lower electronic states in our DFT code, 4 runs (166 atoms): 15 to 22 s each on one H100.", "HSE06 in our DFT code: both charges' relaxations, the points of both curves, and the searches for lower electronic states (166 atoms): 135 s on one H100.", "HSE06 relaxation of the perfect supercell, and band edges in the primitive cell, in our DFT code (168 atoms): 27 s on one H200.", "HSE06 electron–phonon couplings with the band edges in our DFT code (166 atoms): 107 s on one H100.", "DD-r²SCAN in our DFT code: both charges' relaxations, the points of both curves, and the searches for lower electronic states (166 atoms): 150 s on one H100.", "DD-r²SCAN relaxation of the perfect supercell, and band edges in the primitive cell, in our DFT code (168 atoms): 17 s on one H200.", "HISS in our DFT code: both charges' relaxations, the points of both curves, and the searches for lower electronic states (166 atoms): 162 s on one H100.", "HISS relaxation of the perfect supercell, and band edges in the primitive cell, in our DFT code (168 atoms): 37 s on one H200.", "r²SCAN in our DFT code: both charges' relaxations, the points of both curves, and the searches for lower electronic states (166 atoms): 852 s on 32 vCPUs (Intel Xeon).", "r²SCAN relaxation of the perfect supercell, and band edges in the primitive cell, in our DFT code (168 atoms): 12 s on 32 vCPUs (AMD EPYC)."]}